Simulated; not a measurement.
{"formula": "BiScO4", "space_group": "Cmmm", "property": "phonon spectrum", "method": {"name": "harmonic phonons by finite displacements in r²SCAN", "program": "The DFT code for the forces and phonopy 4.13 for the dynamical matrices, with our own scripts for the force constants, their interpolation and the sums", "known_error": "In our tests of r²SCAN on insulators without moments, the highest optical frequency at Γ, without any longitudinal shift, was typically 1.3% from the measured one (91 crystals) and the entropy at 298 K 1.2% (62), with nine in ten within about 6 and 4%, but one soft polar mode was 30% too low. Those tests had phonopy's usual interpolation, and not this one, which hasn't been tested against measurement. It's least sure for the softest sound waves, which it can make too stiff or too soft, and so for the displacements, above all in layers, chains or molecules."}, "notes": ["The force constants are from frozen waves at 8 distinct wavevectors, on a superlattice that is at least 11 Å across.", "The LO–TO splitting is from Born charges and ε∞ found by perturbation theory with r²SCAN.", "The optical frequencies at Γ are without the shift of the longitudinal modes.", "The sums over the modes are given whether or not the crystal survives to each temperature, and leave out anharmonicity and thermal expansion.", "An instability between the calculated wavevectors could be missed, as could a weak one to a uniform strain.", "The Debye temperature is that of a Debye spectrum with the same mean frequency, and can lie far from the usual one, which rests on the sound waves.", "Wavevectors q are in the reciprocal axes of the conventional cell.", "The vibrations are calculated without spin–orbit coupling, which can shift them with such heavy atoms."], "structure": {"cell": {"a": 6.735, "b": 6.992, "c": 3.282}, "sites": [["Bi", "2a", 0, 0, 0], ["Sc", "2c", 0.5, 0, 0.5], ["O", "4g", 0.3059, 0, 0], ["O", "4j", 0, 0.1952, 0.5]], "relaxed_in": "r²SCAN", "starting_structure": "a calculated one from the Alexandria database"}, "values": {"has_imaginary_modes": false, "highest_frequency_cm-1": 713, "optical_frequencies_at_gamma_cm-1": [104, 150, 218, 221, 278, 322, 346, 361, 405, 422, 460, 493, 545, 575, 690], "highest_longitudinal_frequency_at_gamma_cm-1": 709, "frequencies_at_zone_boundary_cm-1": {"q = (1, 0, 1/2)": [60, 124, 159, 216, 217, 222, 237, 242, 253, 360, 437, 454, 458, 483, 490, 560, 620, 630], "q = (1, 0, 0)": [63, 70, 79, 155, 199, 208, 225, 258, 345, 368, 386, 411, 425, 435, 505, 548, 652, 713], "q = (1/2, 1/2, 1/2)": [78, 126, 151, 192, 220, 231, 237, 246, 289, 375, 413, 449, 455, 480, 582, 586, 589, 605], "q = (1/2, 1/2, 0)": [79, 116, 140, 145, 146, 231, 239, 274, 318, 338, 382, 386, 429, 454, 539, 540, 681, 703], "q = (0, 0, 1/2)": [88, 146, 177, 226, 234, 236, 245, 251, 254, 322, 412, 473, 481, 526, 544, 565, 607, 611]}, "dispersion_cm-1": {"(ζ, 0, 0)": {"ζ = 0": [0, 0, 0, 104, 150, 221, 278, 289, 322, 346, 361, 405, 422, 460, 493, 575, 690, 709], "ζ = 1/4*": [26, 42, 89, 118, 152, 226, 274, 295, 304, 344, 361, 402, 423, 460, 495, 569, 681, 711], "ζ = 1/2*": [50, 70, 137, 146, 154, 235, 261, 262, 320, 342, 370, 395, 424, 456, 500, 556, 668, 712], "ζ = 3/4*": [66, 79, 106, 154, 175, 229, 234, 255, 344, 353, 387, 393, 425, 447, 504, 549, 657, 712], "ζ = 1": [63, 70, 79, 155, 199, 208, 225, 258, 345, 368, 386, 411, 425, 435, 505, 548, 652, 713]}, "(0, ζ, 0)": {"ζ = 0": [0, 0, 0, 104, 150, 218, 250, 322, 346, 351, 361, 405, 422, 460, 545, 575, 653, 690], "ζ = 1/4*": [25, 40, 74, 119, 147, 221, 240, 312, 347, 352, 365, 405, 424, 457, 547, 567, 658, 693], "ζ = 1/2*": [45, 67, 121, 144, 151, 214, 225, 293, 344, 361, 376, 406, 426, 450, 546, 549, 664, 699], "ζ = 3/4*": [58, 77, 106, 150, 183, 203, 226, 271, 345, 366, 384, 409, 423, 442, 518, 549, 659, 708], "ζ = 1": [63, 70, 79, 155, 199, 208, 225, 258, 345, 368, 386, 411, 425, 435, 505, 548, 652, 713]}, "(0, 0, ζ)": {"ζ = 0": [0, 0, 0, 104, 152, 218, 221, 278, 322, 346, 405, 422, 455, 493, 545, 575, 622, 690], "ζ = 1/8*": [42, 45, 88, 121, 186, 213, 221, 271, 312, 340, 406, 433, 461, 492, 544, 573, 619, 683], "ζ = 1/4*": [71, 88, 160, 162, 203, 225, 251, 256, 284, 322, 408, 454, 477, 489, 548, 569, 610, 662], "ζ = 3/8*": [84, 123, 191, 206, 215, 230, 244, 251, 292, 304, 411, 468, 484, 502, 558, 561, 601, 633], "ζ = 1/2": [88, 146, 177, 226, 234, 236, 245, 251, 254, 322, 412, 473, 481, 526, 544, 565, 607, 611]}}, "density_of_states": {"bin_width_cm-1": 40, "percent_of_modes": [0, 4, 7, 7, 6, 12, 10, 6, 4, 3, 8, 10, 4, 5, 4, 4, 4, 2]}, "mean_frequency_cm-1": 345, "mean_frequency_by_element_cm-1": {"Bi": 155, "Sc": 268, "O": 412}, "debye_temperature_of_the_mean_frequency_K": 662, "widest_gap_cm-1": 0, "zero_point_energy_meV_per_atom": 64.2, "vibrational_free_energy_meV_per_atom": {"50 K": 64, "100 K": 63, "200 K": 54, "298 K": 37, "600 K": -50, "1000 K": -221}, "vibrational_entropy_J_per_K_mol_atoms": {"50 K": 1.2, "100 K": 4.6, "200 K": 12.5, "298 K": 19.5, "600 K": 34.7, "1000 K": 46.9}, "isochoric_heat_capacity_J_per_K_mol_atoms": {"50 K": 2.7, "100 K": 7.7, "200 K": 15.4, "298 K": 19.4, "600 K": 23.3, "1000 K": 24.3}, "isochoric_specific_heat_at_298_K_J_per_g_K": 0.366, "mean_on_site_force_constant_N_per_m": {"Bi": 445, "Sc": 218, "O": 185}, "rms_displacement_along_one_axis_at_298_K_Å": {"Bi": 0.059, "Sc": 0.067, "O": 0.083}, "rms_displacement_along_one_axis_at_0_K_Å": {"Bi": 0.027, "Sc": 0.041, "O": 0.057}, "rms_displacement_by_axis_at_298_K_Å": {"Bi": {"a": 0.055, "b": 0.071, "c": 0.05}, "Sc": {"a": 0.07, "b": 0.07, "c": 0.062}, "O": {"a": 0.088, "b": 0.089, "c": 0.071}}}, "ground_state": {"method": "r²SCAN", "program": "dft", "energy_above_hull_meV_per_atom": 22, "magnetic_order": "none"}, "notes_on_the_results": {"notes": ["For the interpolation, each force constant, apart from the dipoles' part, which is summed by Ewald's method, is shared among its pair's periodic images, with weights that fall as the seventh power of their distance, and the shares are then adjusted to meet Born and Huang's conditions of rotational invariance and zero stress. That leaves the modes at the superlattice's own wavevectors as they were calculated.", "The zone's boundary is listed only where a wave doubles the cell. The softest mode there has 85% of its kinetic energy on Bi and 15% on O, and moves the atoms mostly along b. Bi moves furthest.", "The spectrum has no gap wider than 6 cm⁻¹.", "The dispersion's lines are in the reciprocal axes of the conventional cell, and run from Γ up to the wave that doubles the primitive cell. A point with * is interpolated, which is least sure for the lowest branches, and can make a real mode imaginary, or an imaginary one real. At ζ = 0 the longitudinal modes have their shift for that direction.", "The remaining notes are on the crystal's structure and ground state.", "At its size, the gap in r²SCAN is typically 20 to 40% too narrow, by our tests, and can be under half the real one."]}, "run_times": {"this_property": ["r²SCAN single point (6 atoms, 720 k-points): 23 s on 4 vCPUs (AMD EPYC).", "r²SCAN single point, 43 runs: from 9 s (6 atoms, 720 k-points) to 41 s (24 atoms, 180 k-points) on 16 vCPUs (AMD EPYC), summing to 16 min.", "r²SCAN DFPT permittivity and Born charges with their ground state (6 atoms, 512 k-points, further k-points of its own for the field's response): 32 s on 16 vCPUs (AMD EPYC).", "phonopy, phonon spectrum and thermal properties from given force constants (6 atoms): 2 s on 4 vCPUs (AMD EPYC).", "phonopy, phonon spectrum and thermal properties from given force constants (6 atoms): 4 s on 1 vCPU (Intel Xeon).", "phonopy, phonon density of states from given force constants (6 atoms): 2 s on 1 vCPU (Intel Xeon).", "phonopy, phonon dispersion from given force constants (6 atoms): 1 s on 1 vCPU (Intel Xeon).", "Together these used 4.5 vCPU-hours."]}}